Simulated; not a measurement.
{"title": "On fluorinated monoclinic HfO₂(-111), with 18.3 F per nm², SiH₄ hands one H to one Hf atom, and leaves with one of the surface's halogen atoms", "sort": "barrier of a ligand exchange", "process": "A model of a step in thermal atomic layer etching. Materials and reagents are varied systematically, so this pair needn't be a known or workable etch.", "equation": "F* + SiH₄ → H* + SiH₃F", "notation": "A star marks what is bound to the surface. Each gas is the one written molecule, though some would condense or form dimers, as those of Al and Ga do strongly.", "surface": "fluorinated monoclinic HfO₂(-111), with 18.3 F per nm². The reacting atom is one of the top Hf atoms, chosen for its bonds to F. It starts with 5 F and 3 O as neighbours, of which 1 F is terminal. Only paths that hand the ligand to that atom were searched.", "series": [{"series": "On fluorides and fluorinated surfaces, SiH₄ hands one H to a metal atom, and leaves with one of the surface's halogen atoms", "what_changes": "the surface", "here": "fluorinated monoclinic HfO₂(-111), with 18.3 F per nm²"}, {"series": "On fluorinated monoclinic HfO₂(-111), with 18.3 F per nm², a reagent hands one H to one Hf atom, and leaves with one of the surface's halogen atoms", "what_changes": "the reagent", "here": "SiH₄"}, {"series": "On fluorinated monoclinic HfO₂(-111), with 18.3 F per nm², SiL₄ hands one L to one Hf atom, and leaves with one of the surface's halogen atoms", "what_changes": "the ligand L", "here": "H"}], "method": {"slab": "The slab was cut from the bulk crystal, with 3 trilayers, of which the lowest is held. Some of the top layer's O were each exchanged for two F, at places that were sought with the learned potential PET-MAD and ranked in r²SCAN+rVV10. That layer is an oxyfluoride, with about a quarter of the F below the surface. Its back has the same ending, which is held too. For this record DFT relaxed all but the 48 held atoms of the slab's 132 (Hf₃₆O₄₈F₄₈), in a periodic cell of 11.87 by 12.09 Å at 114° (1.31 nm²) that is 27.5 Å high.", "dft": "Plane-wave PAW DFT, with a cutoff of 570 eV (around which the plane waves fade out), the Γ point alone, Gaussian smearing of 0.02 eV and a dipole correction. Each gas is one molecule in a box, at the same cutoff. Structures were converged on r²SCAN+rVV10's own forces, to 0.03 eV/Å unless a doubt says otherwise, by our optimiser, in which a learned potential only chooses the next point. Each energy is then a single point with a search for lower electronic states, magnetic ones included. The values in HSE06-D3(BJ), rev-vdW-DF2, RPBE and ωB97M-V are such single points on r²SCAN+rVV10's structures, and not those methods' own minima or saddles. RPBE has no dispersion term, so can put a state that dispersion binds, as it does a large adsorbed molecule, far too high.", "search": "Paths were searched with the potential PET-MAD (PET-MAD-S 1.6, learned from r²SCAN without spin), with D3(BJ) added. From 60 choices of reacting atoms it relaxed 206 poses with the bonds half made, tried to climb from 34 of them to saddles, and drove the bonds from 20 other starts, and found 20 paths, repeats included. The choices were of these sorts: Si goes to a terminal F of the same Hf atom; Si goes to a terminal F that isn't bonded to that Hf atom; Si goes to a bridging F of the same Hf atom; Si goes to a bridging F that isn't bonded to that Hf atom. 4 of the lowest paths were then tried in DFT. The record gives one that runs downhill from the gas if there is one, and otherwise the lowest, preferring those without side reactions. Each saddle has a negative curvature in DFT, and was followed down on both sides. A lower path, or another reaction altogether, may exist. Any barrier between the gas and the path's start wasn't searched for in DFT. Where a path's products lie above its saddle, it was ranked mostly by their energy in the potential. The potential also searched for deeper bound states, from about 30 starts in which the ligand had already passed. By the potential, none was deep enough for its rise to the products to exceed the path's largest.", "zero_point_terms": "They are harmonic, from the vibrations of 7 atoms at and around the reacting bonds, with all the others held.", "warnings": "The optimiser's points go through the program's interface for dynamics, which can warn of a trajectory's energy whenever the search jumps to an unrelated structure. A real change of electronic state at a given structure shows against its single point, and is then listed as a doubt."}, "known_errors": ["This sort missed our check against the temperatures at which chlorosilanes begin to exchange Cl for F on fluoride powders, which tests only an order. Over 14 cases, the path's highest point over the free reagent in r²SCAN+rVV10 put 16 of 22 like pairs (73%) in the measured order, where the mark was 75% and chance gives 50%. No other reagent or sort of surface was tested. Si(CH₃)₄, which doesn't react, lay above SiCl₄ on 5 of the 5 fluorides that have both values, where the mark was 5 of 6. No single step's measured barrier was found.", "A search with twice the effort and another seed led DFT to a highest saddle or a product over 0.1 eV lower in 8 of 28 repeated cases (by up to 1.19 eV), and to another sort of outcome in 3. On bare oxides alone, it found a lower one in 4 of 7. A finer k-mesh changed 14 cases' energies by 0.003 eV on average (0.4% of their mean size), and by at most 0.01.", "Molecules and crystals passed our check of the changes between like cases, against measured or tabulated enthalpies, which include the vibrations that these energies lack. r²SCAN+rVV10's mean errors, with their shares of the enthalpies' mean size, were 0.17 eV (5%) for 19 sublimations of halides, 0.10 eV (9%) for 13 gaseous dimers and adducts, 0.31 eV (33%) for 9 gas reactions that each exchange two to four F for Cl (half of it from InF₃ alone) and 0.33 eV (35%) for 4 reactions that form gaseous acetylacetonates. In the first two groups its values mostly lie above the enthalpies. On r²SCAN+rVV10's structures the four shares were 4, 8, 50 and 52% in HSE06-D3(BJ); 11, 10, 39 and 46% in rev-vdW-DF2; 43, 42, 41 and 53% in RPBE; 4, 5, 35 and 24% in ωB97M-V.", "Energies are electronic ones, extrapolated to no smearing, with no zero-point, thermal or entropy terms and no spin–orbit coupling. They hold for this slab and coverage, and the slab's size wasn't varied for this case."], "doubts": ["Some of these results are doubtful; see the notes after them."], "reacting_bonds": {"site_and_mechanism": "Si goes to a terminal F of the same Hf atom", "bonds_to_form": ["H135–Hf112", "Si133–F131"], "bonds_to_break": ["Si133–H135"], "bonds_free_to_break_or_stay": ["F131–Hf112"]}, "outcome": "One saddle was found on the path. The step's largest rise is from the adsorbed complex to the products apart.", "values": [{"quantity": "barrier", "definition": "The energy of the saddle less that of the adsorbed complex. The path itself starts 0.05 eV above the latter, and no barrier between those two was calculated.", "eV": {"r²SCAN+rVV10": 1.06, "HSE06-D3(BJ)": 1.07, "rev-vdW-DF2": 1.07, "RPBE": 1.11, "ωB97M-V": 1.14}, "agreement": "The slab's 4 methods with dispersion span 0.08 eV, or 8% of r²SCAN+rVV10's value.", "zero_point_term_to_add_eV": {"r²SCAN+rVV10": 0.05}}, {"quantity": "saddle's energy from the gas", "definition": "The energy of the saddle less that of the reactants apart. It's negative where the saddle lies below the gas's level.", "eV": {"r²SCAN+rVV10": 0.78, "HSE06-D3(BJ)": 0.72, "rev-vdW-DF2": 0.86, "RPBE": 1.46, "ωB97M-V": 0.82}, "agreement": "The slab's 4 methods with dispersion agree on the sign, and span 0.14 eV, or 18% of r²SCAN+rVV10's value. RPBE, without dispersion, has the same sign as r²SCAN+rVV10.", "zero_point_term_to_add_eV": {"r²SCAN+rVV10": 0.1}}, {"quantity": "reverse barrier", "definition": "The energy of the saddle less that of the path's end.", "eV": {"r²SCAN+rVV10": 0.05, "HSE06-D3(BJ)": 0.06, "rev-vdW-DF2": 0.04, "RPBE": 0.04, "ωB97M-V": 0.08}, "agreement": "The slab's 4 methods with dispersion span 0.04 eV.", "zero_point_term_to_add_eV": {"r²SCAN+rVV10": -0.01}}, {"quantity": "largest rise", "definition": "Each method's own largest rise from one state to a later one, between the reactants and the products, among the states that it calculated. In r²SCAN+rVV10 it's from the adsorbed complex to the products apart.", "eV": {"r²SCAN+rVV10": 1.39, "HSE06-D3(BJ)": 1.35, "rev-vdW-DF2": 1.26, "RPBE": 1.46, "ωB97M-V": 1.31}, "agreement": "The slab's 4 methods with dispersion span 0.13 eV, or 9% of r²SCAN+rVV10's value.", "zero_point_term_to_add_eV": {"r²SCAN+rVV10": -0.02}}, {"quantity": "adsorption energy", "definition": "The energy of the adsorbed complex less that of the reactants apart. It's negative where the gas binds, before it reacts. Only places near the reacting sites were searched.", "eV": {"r²SCAN+rVV10": -0.28, "HSE06-D3(BJ)": -0.34, "rev-vdW-DF2": -0.2, "RPBE": 0.35, "ωB97M-V": -0.32}, "agreement": "The slab's 4 methods with dispersion agree on the sign, and span 0.14 eV, or 50% of r²SCAN+rVV10's value. RPBE, without dispersion, has the opposite sign to r²SCAN+rVV10.", "zero_point_term_to_add_eV": {"r²SCAN+rVV10": 0.06}}, {"quantity": "reaction energy", "definition": "The energy of the products apart less that of the reactants apart. It's negative where the step releases energy. The surface after was relaxed from this path's end, and may not be in its lowest form.", "eV": {"r²SCAN+rVV10": 1.1, "HSE06-D3(BJ)": 1.0, "rev-vdW-DF2": 1.06, "RPBE": 1.01, "ωB97M-V": 0.99}, "agreement": "The slab's 4 methods with dispersion agree on the sign, and span 0.11 eV, or 10% of r²SCAN+rVV10's value. RPBE, without dispersion, has the same sign as r²SCAN+rVV10.", "zero_point_term_to_add_eV": {"r²SCAN+rVV10": 0.03}}, {"quantity": "reaction energy before anything leaves", "definition": "The energy of the path's end less that of the reactants apart.", "eV": {"r²SCAN+rVV10": 0.73, "HSE06-D3(BJ)": 0.67, "rev-vdW-DF2": 0.82, "RPBE": 1.41, "ωB97M-V": 0.74}, "agreement": "The slab's 4 methods with dispersion agree on the sign, and span 0.15 eV, or 21% of r²SCAN+rVV10's value. RPBE, without dispersion, has the same sign as r²SCAN+rVV10.", "zero_point_term_to_add_eV": {"r²SCAN+rVV10": 0.11}}, {"quantity": "desorption energy of what leaves", "definition": "The energy of the products apart less that of the path's end. It includes the surface's relaxation afterwards, and no barrier to it was searched for.", "eV": {"r²SCAN+rVV10": 0.37, "HSE06-D3(BJ)": 0.34, "rev-vdW-DF2": 0.23, "RPBE": -0.41, "ωB97M-V": 0.25}, "agreement": "The slab's 4 methods with dispersion agree on the sign, and span 0.14 eV, or 38% of r²SCAN+rVV10's value. RPBE, without dispersion, has the opposite sign to r²SCAN+rVV10.", "zero_point_term_to_add_eV": {"r²SCAN+rVV10": -0.08}}, {"quantity": "reaction energy once the surface has settled", "definition": "The same equation's energy, with the surface after in the lowest form that a separate search found for the ligand on that atom. It was relaxed by DFT, at a cutoff of 570 eV throughout, and no path to it was calculated. This record's doubts don't cover that form.", "eV": {"r²SCAN+rVV10": 0.75, "rev-vdW-DF2": 0.56, "RPBE": 0.26, "HSE06-D3(BJ)": 0.52, "ωB97M-V": 0.74}, "agreement": "The slab's 4 methods with dispersion agree on the sign, and span 0.23 eV, or 31% of r²SCAN+rVV10's value. RPBE, without dispersion, has the same sign as r²SCAN+rVV10."}], "rate_constants": {"about": "log₁₀ of rates in s⁻¹ over one saddle at one site, by harmonic transition-state theory. Each takes its method's energies, and r²SCAN+rVV10's quantum vibrations of the atoms that the zero-point terms cover, with those under 50 cm⁻¹ raised to that. The spread is that of the methods with dispersion. It isn't the whole error, since tunnelling, other paths, anharmonic motion and the other atoms' entropy are left out. None is given where a barrier is too low for the theory, or from a molecule that the method binds by under 3kT. They haven't been checked against measurements, and aren't rates of growth or etching.", "tables": [{"of": "From the gas over the saddle. It's for a free site and an ideal gas at 1 Torr, and holds while adsorbed molecules mostly desorb again. None is given where they would mostly fill the site. The products lie above this saddle, so the whole step can be far slower.", "rates": [{"celsius": 150, "log10_per_second": {"r²SCAN+rVV10": -8.4, "HSE06-D3(BJ)": -7.7, "rev-vdW-DF2": -9.4, "RPBE": -16.5, "ωB97M-V": -8.9}, "spread_in_decades": 1.7}, {"celsius": 250, "log10_per_second": {"r²SCAN+rVV10": -6.4, "HSE06-D3(BJ)": -5.9, "rev-vdW-DF2": -7.2, "RPBE": -12.9, "ωB97M-V": -6.8}, "spread_in_decades": 1.3}, {"celsius": 350, "log10_per_second": {"r²SCAN+rVV10": -5.0, "HSE06-D3(BJ)": -4.6, "rev-vdW-DF2": -5.7, "RPBE": -10.5, "ωB97M-V": -5.3}, "spread_in_decades": 1.1}]}, {"of": "From the adsorbed complex over the saddle. The molecule can desorb instead, so this doesn't rank gases by how readily they react. The products lie above this saddle, so the whole step can be far slower.", "rates": [{"celsius": 150, "log10_per_second": {"r²SCAN+rVV10": -1.8, "HSE06-D3(BJ)": -1.8, "rev-vdW-DF2": -1.8, "RPBE": null, "ωB97M-V": -2.6}, "spread_in_decades": 0.8}, {"celsius": 250, "log10_per_second": {"r²SCAN+rVV10": 0.7, "HSE06-D3(BJ)": 0.6, "rev-vdW-DF2": 0.6, "RPBE": null, "ωB97M-V": 0.0}, "spread_in_decades": 0.7}, {"celsius": 350, "log10_per_second": {"r²SCAN+rVV10": 2.3, "HSE06-D3(BJ)": 2.3, "rev-vdW-DF2": null, "RPBE": null, "ωB97M-V": 1.7}}]}, {"of": "Backwards from the path's end over the saddle. The molecule can desorb instead, so this doesn't rank gases by how readily they react.", "rates": [{"celsius": 150, "log10_per_second": {"r²SCAN+rVV10": 12.0, "HSE06-D3(BJ)": 11.9, "rev-vdW-DF2": null, "RPBE": null, "ωB97M-V": 11.6}}, {"celsius": 250, "log10_per_second": {"r²SCAN+rVV10": 12.1, "HSE06-D3(BJ)": 12.0, "rev-vdW-DF2": null, "RPBE": null, "ωB97M-V": 11.8}}, {"celsius": 350, "log10_per_second": {"r²SCAN+rVV10": 12.2, "HSE06-D3(BJ)": 12.1, "rev-vdW-DF2": null, "RPBE": null, "ωB97M-V": 11.9}}]}]}, "states": {"about": "All of these are r²SCAN+rVV10's, unless a key names another method. An atom's number is its place in the cell, and a bonded neighbour is any atom within about 1.3 times the sum of the covalent radii, which at a saddle can be a mere contact. Energies count from the surface before the step, with any arriving gas far away. An imaginary wavenumber is from DFT's curvature along a direction that the optimiser's model gave, so its size is a lower limit. Stiff vibrations are the harmonic ones above 1300 cm⁻¹, of the atoms around the reacting bonds alone. A slab's gap and edges are those of the whole thin slab at its k-points, surface states and underside included, so they aren't the material's own. Where a molecule has no bound empty level, its LUMO is a state of its box. The dipole is the whole cell's, and is positive where its positive end is on top.", "in_order": [{"state": "the surface before the step", "is": "a minimum", "lengths_Å": {"F131–Hf112": 1.89}, "bonded_neighbours_Å": {"Hf112": "F131 1.89, F102 2.18, F119 2.21, F122 2.32, F116 2.42, O109 2.02, O89 2.15, O86 2.17", "F131": "Hf112 1.89"}, "bader_charges_e": {"Hf112": 2.82, "F131": -0.67}, "gap_eV": {"r²SCAN+rVV10": 5.26, "HSE06-D3(BJ)": 6.45}, "band_edges_from_the_vacuum_eV": {"r²SCAN+rVV10": {"highest_filled": -9.73, "lowest_empty": -4.48}, "HSE06-D3(BJ)": {"highest_filled": -10.62, "lowest_empty": -4.17}}, "dipole_e_Å": 0.02}, {"state": "the arriving gas", "is": "a molecule of SiH₄", "lengths_Å": {"Si133–H135": 1.48}, "stiff_vibrations_per_cm": [2239, 2243, 2244, 2244], "bonded_neighbours_Å": {"Si133": "H137 1.48, H136 1.48, H134 1.48, H135 1.48", "H135": "Si133 1.48"}, "bader_charges_e": {"Si133": 2.77, "H135": -0.69}, "homo_lumo_gap_eV": {"r²SCAN+rVV10": 8.81, "HSE06-D3(BJ)": 9.0}}, {"state": "the adsorbed complex", "is": "a minimum off the path, the lowest that was found with the gas whole, which may lie at another site", "energy_eV": -0.28, "lengths_Å": {"Si133–H135": 1.48, "H134–Hf104": 2.39, "Si133–Hf104": 3.83}, "stiff_vibrations_per_cm": [2210, 2252, 2271, 2279], "bonded_neighbours_Å": {"Hf104": "O109 1.96, O83 2.00, O91 2.25, F125 2.03, F117 2.05, F94 2.14, F101 2.36", "Si133": "H137 1.48, H135 1.48, H136 1.48, H134 1.49", "H134": "Si133 1.49", "H135": "Si133 1.48"}, "bader_charges_e": {"Hf104": 2.77, "Si133": 2.78, "H134": -0.7, "H135": -0.68, "sum over the atoms from the gas": 0.07}, "gap_eV": {"r²SCAN+rVV10": 5.18, "HSE06-D3(BJ)": 6.13}, "dipole_e_Å": 0.28}, {"state": "the path's start", "is": "a minimum", "energy_eV": -0.23, "lengths_Å": {"H135–Hf112": 3.46, "Si133–F131": 3.27, "Si133–H135": 1.49, "F131–Hf112": 1.89}}, {"state": "the saddle", "is": "a saddle", "energy_eV": 0.78, "lengths_Å": {"H135–Hf112": 1.92, "Si133–F131": 1.84, "Si133–H135": 1.68, "F131–Hf112": 2.11}, "angles_deg": {"Si133–H135–Hf112": 119, "F131–Hf112–H135": 63, "H135–Si133–F131": 74, "Hf112–F131–Si133": 104}, "imaginary_wavenumber_per_cm": 207, "stiff_vibrations_per_cm": [1451, 1654, 2160, 2192, 2257], "bonded_neighbours_Å": {"Hf112": "H135 1.92, O109 2.02, O89 2.20, O86 2.21, F131 2.11, F119 2.19, F102 2.22, F122 2.25, F116 2.43", "F131": "Si133 1.84, Hf112 2.11", "Si133": "H137 1.48, H134 1.49, H136 1.49, H135 1.68, F131 1.84", "H135": "Si133 1.68, Hf112 1.92"}, "bader_charges_e": {"Hf112": 2.74, "F131": -0.82, "Si133": 2.89, "H135": -0.6}, "gap_eV": {"r²SCAN+rVV10": 3.25, "HSE06-D3(BJ)": 4.13}, "dipole_e_Å": 0.13}, {"state": "the path's end", "is": "a minimum", "energy_eV": 0.73, "lengths_Å": {"H135–Hf112": 1.86, "Si133–F131": 1.71, "Si133–H135": 1.92, "F131–Hf112": 2.19}, "stiff_vibrations_per_cm": [1616, 2201, 2248, 2274], "bonded_neighbours_Å": {"Hf112": "H135 1.86, O109 2.02, O89 2.22, O86 2.22, F119 2.17, F131 2.19, F102 2.23, F122 2.26, F116 2.41", "F131": "Si133 1.71, Hf112 2.19", "Si133": "H136 1.47, H137 1.48, H134 1.49, F131 1.71", "H135": "Hf112 1.86"}, "bader_charges_e": {"Hf112": 2.69, "F131": -0.85, "Si133": 2.9, "H135": -0.51}, "gap_eV": {"r²SCAN+rVV10": 3.38, "HSE06-D3(BJ)": 4.26}, "dipole_e_Å": 0.27}, {"state": "the surface after the step", "is": "a minimum", "lengths_Å": {"H135–Hf112": 1.81}, "stiff_vibrations_per_cm": [1779], "bonded_neighbours_Å": {"Hf112": "H135 1.81, O109 2.01, O89 2.14, O86 2.16, F102 2.18, F119 2.21, F122 2.30, F116 2.41", "H135": "Hf112 1.81"}, "bader_charges_e": {"Hf112": 2.65, "H135": -0.49}, "gap_eV": {"r²SCAN+rVV10": 3.36, "HSE06-D3(BJ)": 4.31}, "band_edges_from_the_vacuum_eV": {"r²SCAN+rVV10": {"highest_filled": -7.79, "lowest_empty": -4.43}, "HSE06-D3(BJ)": {"highest_filled": -8.41, "lowest_empty": -4.1}}, "dipole_e_Å": 0.06}, {"state": "the leaving gas", "is": "a molecule of SiH₃F", "lengths_Å": {"Si133–F131": 1.6}, "stiff_vibrations_per_cm": [2249, 2252, 2253], "bonded_neighbours_Å": {"F131": "Si133 1.60", "Si133": "H136 1.48, H134 1.48, H137 1.48, F131 1.60"}, "bader_charges_e": {"F131": -0.87, "Si133": 2.96}, "homo_lumo_gap_eV": {"r²SCAN+rVV10": 8.01, "HSE06-D3(BJ)": 8.6}}]}, "structures": {"about": "Positions in Å of the reacting groups and the atoms that hold them, with the vacuum along +z. The minima and saddles are r²SCAN+rVV10's. The slab is periodic in its plane, so two bonded atoms may be printed a cell apart.", "the path's start": "Hf112 -1.41 3.30 15.03; F131 -1.10 3.82 16.82; Si133 -1.31 1.25 18.83; H134 0.13 1.47 18.56; H135 -2.01 1.00 17.54; H136 -1.49 0.06 19.69; H137 -1.91 2.44 19.47", "the saddle": "Hf112 -1.42 3.28 15.12; F131 -0.83 4.29 16.88; Si133 -1.05 3.03 18.19; H134 -0.08 3.85 18.97; H135 -1.63 2.33 16.78; H136 -0.56 1.64 18.45; H137 -2.41 3.25 18.70", "the path's end": "Hf112 -1.42 3.28 15.13; F131 -0.82 4.35 16.95; Si133 -1.04 3.33 18.30; H134 -0.50 4.33 19.26; H135 -1.61 2.37 16.74; H136 -0.15 2.16 18.37; H137 -2.46 3.12 18.65"}, "notes_on_the_results": {"doubts": ["This path leaves the surface 0.35 eV above its lowest form, so its reaction energy, and any rise to its products, overstate what the exchange has to cost."]}, "run_times": ["search for a molecule's low forms with the learned potential OrbMol-v2, 2 runs (5 atoms): 13 to 14 s each on 8 vCPUs (AMD EPYC).", "search for the step's paths with the learned potential PET-MAD and D3(BJ) (137 atoms): 4,826 s on 16 vCPUs (Intel Xeon).", "r²SCAN+rVV10 relaxation, with the learned potential PET-MAD choosing the steps, 10 runs (132 to 137 atoms): 49 to 341 s each on 16 vCPUs (AMD EPYC, Intel Xeon, Intel Xeon 6975P-C).", "r²SCAN+rVV10 single point, with a search for lower electronic states, 13 runs (132 to 137 atoms): 105 to 317 s each on 16 vCPUs (AMD EPYC, Intel Xeon, Intel Xeon 6975P-C).", "r²SCAN+rVV10 relaxation of a molecule in the DFT code, with the learned potential PET-MAD choosing the steps, 3 runs (5 atoms): 13 to 22 s each on 8 vCPUs (AMD EPYC).", "r²SCAN+rVV10 single point of a molecule in the DFT code, with a search for lower electronic states, 5 runs (5 atoms): 19 to 86 s each on 8 vCPUs (AMD EPYC, AMD EPYC 9755, Intel Xeon).", "r²SCAN+rVV10 search for saddles and their ends in the DFT code, with the learned potential PET-MAD choosing the steps (137 atoms): 3,155 s on 16 vCPUs (AMD EPYC).", "rev-vdW-DF2 single point of a molecule in the DFT code, with a search for lower electronic states, 4 runs (5 atoms): 16 to 39 s each on 8 vCPUs (AMD EPYC).", "RPBE single point of a molecule in the DFT code, with a search for lower electronic states, 4 runs (5 atoms): 11 to 16 s each on 8 vCPUs (AMD EPYC, Intel Xeon).", "HSE06-D3(BJ) single point of a molecule in the DFT code, with a search for lower electronic states, 4 runs (5 atoms): 24 to 42 s each on 8 vCPUs (AMD EPYC, Intel Xeon).", "ωB97M-V single point of a molecule in the DFT code, with a search for lower electronic states, 4 runs (5 atoms): 46 to 215 s each on 8 vCPUs (AMD EPYC).", "rev-vdW-DF2 single point, with a search for lower electronic states, 3 runs (132 atoms): 56 to 100 s each on 16 vCPUs (AMD EPYC).", "RPBE single point, with a search for lower electronic states, 3 runs (132 atoms): 46 to 102 s each on 16 vCPUs (AMD EPYC).", "HSE06-D3(BJ) single point, with a search for lower electronic states, 3 runs (132 atoms): 21 to 28 s each on one H200.", "ωB97M-V single point, with a search for lower electronic states, 3 runs (132 atoms): 51 to 54 s each on one H200.", "rev-vdW-DF2 single points on 4 structures in the DFT code, with a search for lower electronic states (137 atoms): 417 s on 16 vCPUs (Intel Xeon 6975P-C).", "RPBE single points on 4 structures in the DFT code, with a search for lower electronic states (137 atoms): 308 s on 16 vCPUs (AMD EPYC).", "HSE06-D3(BJ) single points on 4 structures in the DFT code, with a search for lower electronic states (137 atoms): 89 s on one H100.", "ωB97M-V single points on 4 structures in the DFT code, with a search for lower electronic states (137 atoms): 239 s on one H100.", "r²SCAN+rVV10 force constants by finite differences in the DFT code, 5 runs (132 to 137 atoms): 151 to 866 s each on 16 vCPUs (AMD EPYC, Intel Xeon).", "r²SCAN+rVV10 force constants by finite differences in the DFT code, 2 runs (5 atoms): 64 to 135 s each on 8 vCPUs (AMD EPYC, Intel Xeon).", "search for bound states with the learned potential PET-MAD and D3(BJ) (137 atoms): 470 s on 16 vCPUs (AMD EPYC).", "search for low forms with the learned potential PET-MAD and D3(BJ) (132 atoms): 2,671 s on 16 vCPUs (AMD EPYC).", "r²SCAN+rVV10 relaxation of a molecule in the DFT code, with the learned potential OrbMol-v2 choosing the steps, 2 runs (5 atoms): 27 to 37 s each on 16 vCPUs (AMD EPYC)."]}